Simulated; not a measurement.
{"formula": "Pd6AgAu3", "space_group": "P2_1/m", "property": "electric field gradients and quadrupole couplings", "method": {"name": "r²SCAN", "program": "our DFT code", "known_error": "These runs use's own PAW data, which differ from the ground state's."}, "notes": ["The gradients are for atoms at rest. Vzz is the tensor's principal value of largest size. A coupling is the size of eQVzz/h, for the isotope's tabulated quadrupole moment Q (Stone, IAEA, INDC(NDS)-0833, 2021). A site's number counts its element's sites in the structure's order.", "Spin–orbit coupling is left out, which can move the gradients at and beside Au. In our tests it moved some heavy elements' by next to nothing, and Bi's in Bi₂Se₃ by over half."], "caution": "Some of these results are doubtful; see the notes after them.", "values": {"sites": {"Pd1": {"Vzz_1e21_V_per_m2": -1.63, "asymmetry": 0.66, "isotope": "105Pd", "quadrupole_coupling_size_MHz": 26.1, "highest_NQR_line_MHz": 7.29}, "Pd2": {"Vzz_1e21_V_per_m2": 2.71, "asymmetry": 0.1, "isotope": "105Pd", "quadrupole_coupling_size_MHz": 43.2, "highest_NQR_line_MHz": 12.9}, "Pd3": {"Vzz_1e21_V_per_m2": 2.59, "asymmetry": 0.54, "isotope": "105Pd", "quadrupole_coupling_size_MHz": 41.4, "highest_NQR_line_MHz": 11.8}, "Pd4": {"Vzz_1e21_V_per_m2": 3.16, "asymmetry": 0.05, "isotope": "105Pd", "quadrupole_coupling_size_MHz": 50.5, "highest_NQR_line_MHz": 15.1}, "Pd5": {"Vzz_1e21_V_per_m2": 2.77, "asymmetry": 0.26, "isotope": "105Pd", "quadrupole_coupling_size_MHz": 44.2, "highest_NQR_line_MHz": 13.1}, "Pd6": {"Vzz_1e21_V_per_m2": 2.6, "asymmetry": 0.99, "isotope": "105Pd", "quadrupole_coupling_size_MHz": 41.5, "highest_NQR_line_MHz": 11.0}, "Ag": {"Vzz_1e21_V_per_m2": -1.76, "asymmetry": 0.99}, "Au1": {"Vzz_1e21_V_per_m2": -0.59, "asymmetry": 0.12, "Vzz_axis": "towards a neighbouring Pd", "isotope": "197Au", "quadrupole_coupling_size_MHz": 7.8, "highest_NQR_line_MHz": 3.91}, "Au2": {"Vzz_1e21_V_per_m2": 0.79, "asymmetry": 0.88, "Vzz_axis": "along its bonds to Ag and Au", "isotope": "197Au", "quadrupole_coupling_size_MHz": 10.5, "highest_NQR_line_MHz": 5.88}, "Au3": {"Vzz_1e21_V_per_m2": -0.71, "asymmetry": 0.99, "isotope": "197Au", "quadrupole_coupling_size_MHz": 9.35, "highest_NQR_line_MHz": 5.38}}}, "structure": {"cell": {"a": 7.422, "b": 4.681, "c": 9.674, "beta": 108.36}, "sites": [["Pd", "2e", 0.0015, 0.25, 0.1676], ["Pd", "2e", 0.1953, 0.25, 0.4645], ["Pd", "2e", 0.3955, 0.25, 0.2626], ["Pd", "2e", 0.6004, 0.25, 0.0644], ["Pd", "2e", 0.8, 0.25, 0.8659], ["Pd", "2e", 0.997, 0.25, 0.6666], ["Ag", "2e", 0.5997, 0.25, 0.5656], ["Au", "2e", 0.1956, 0.25, 0.9659], ["Au", "2e", 0.4018, 0.25, 0.7663], ["Au", "2e", 0.8001, 0.25, 0.3656]], "relaxed_in": "r²SCAN", "starting_structure": "a calculated one from the Alexandria database"}, "ground_state": {"method": "r²SCAN", "program": "our DFT code", "energy_above_hull_meV_per_atom": 28, "magnetic_order": "none"}, "notes_on_the_results": {"notes": ["At Au1, a coarser mesh of k-points changes the gradient by 19%.", "At Au2, a coarser mesh of k-points changes the gradient by 7%.", "At Au3, a coarser mesh of k-points changes the gradient by 14%.", "By Löwdin's projections in our DFT code, Au1's d orbitals hold 9.73 electrons, and dxy + dx²−y² − (dxz + dyz)/2 − dz² is +0.01, with z along the axis of Vzz; Au2's d orbitals hold 9.74 electrons, and dxy + dx²−y² − (dxz + dyz)/2 − dz² is +0.01, with z along the axis of Vzz; Au3's d orbitals hold 9.74 electrons, and dxy + dx²−y² − (dxz + dyz)/2 − dz² is 0.00, with z along the axis of Vzz. These counts move charge from anions to cations, so they compare only between sites with like neighbours, and to about 0.03 electron. A positive imbalance makes Vzz more positive, but uneven p orbitals, which aren't counted, often outweigh it.", "The gradient at Pd1, Pd2, Pd3, Pd4, Pd5 and Pd6 is what is left of large parts that cancel. In our repeats of gradients over 0.3 × 10²¹ V/m² that passed our other checks, our DFT code's and VASP's sizes differed by over a quarter at 3 of 36 sites of Pd.", "The gradient at Au1, Au2 and Au3 is less sure than the known error says. Those of linear gold(I) were 11 to 38% too small, and those of square-planar gold(III) up to 1.9 mm/s off, most of all where the measured one is near zero.", "At Pd1, Pd2, Pd3, Pd4, Pd5, Pd6 and Ag, a coarser mesh of k-points may change the gradient by up to a quarter, or by 0.04 × 10²¹ V/m² where it is small.", "Where the asymmetry is near 1, Vzz's sign and axis say little."]}, "run_times": {"this_property": ["Our DFT code, r²SCAN single point with electric field gradients (20 atoms, 616 k-points): 2.8 min on 16 vCPUs (Intel Xeon).", "Our DFT code, r²SCAN single point with electric field gradients on a coarser k-mesh as a check (20 atoms, 270 k-points): 32 s on 16 vCPUs (Intel Xeon).", "Our DFT code, r²SCAN single point (20 atoms, 270 k-points): 65 s on 16 vCPUs (Intel Xeon).", "Together these used 70 vCPU-minutes."]}}